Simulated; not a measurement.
{"formula": "RbLiPuBr5", "space_group": "C2/c", "property": "effective masses", "method": {"name": "r²SCAN+rVV10 without spin–orbit coupling or phonons, as the bare bands' conductivity masses, averaged over each edge's carriers at 300 K", "program": "The DFT code and BoltzTraP2 26.3.1"}, "notes": ["A carrier's mass is the harmonic mean over directions.", "The distance to the next band is the least at one k-point, among the states within 0.1 eV of the edge.", "A density-of-states mass is that of one band with both spins which would hold as many carriers.", "The moments are held in their order, which a real crystal may have lost at 300 K. Another order, even of nearly the same energy, can halve or double a heavy mass.", "Values are capped at 50 mₑ. A heavier mass is only rough, and the interpolation's noise can make it far too light.", "In reality an actinide's 5f bands are much changed by spin–orbit coupling and by correlation, which are left out, so the figures for any edge that is made of them are only a rough guide.", "Coordinates of k are in the reciprocal axes of the conventional cell.", "The remaining notes are on the crystal's structure and ground state.", "A partly filled 5f shell has several states in r²SCAN, and a calculation can end in one that is up to 0.1 eV per atom above the lowest, with another gap and another ranking of the magnetic orders.", "r²SCAN puts the filled 5f levels of plutonium too high and the empty ones too low, so the real gap may be much wider than r²SCAN's, as it was by 1.5 to 2 eV in our tests of three dioxides.", "With spin–orbit coupling a gap in r²SCAN+rVV10 is usually too narrow, so it needn't be nearer the real one than the gap without.", "r²SCAN+rVV10 can choose the wrong magnetic order, or give one to a crystal that really has none."], "caution": "Some of these results are doubtful; see the notes after them.", "values": {"electron_mass_mₑ": 25, "electron_masses_by_direction_mₑ": {"at 2° from c": 10, "along b": "over 50", "at 2° from the normal to the bc plane": "over 50"}, "electron_density_of_states_mass_mₑ": 12, "effective_density_of_conduction_states_at_300_K_per_cm3": 1e+21, "conduction_bottom_at": "zone-boundary point k = (0, 1, 0)", "distance_to_the_next_conduction_band_of_its_spin_eV": 0.0, "distance_to_the_conduction_bottom_of_the_other_spin_eV": 1.66, "hole_mass_mₑ": "over 50", "hole_masses_by_direction_mₑ": {"along c": "over 50", "normal to the bc plane": "over 50", "along b": "over 50"}, "hole_density_of_states_mass_mₑ": 18, "effective_density_of_valence_states_at_300_K_per_cm3": 1.9e+21, "valence_top_at": "Γ", "distance_to_the_next_valence_band_of_its_spin_eV": 0.0, "distance_to_the_valence_top_of_the_other_spin_eV": 1.74}, "structure": {"cell": {"a": 9.132, "b": 12.675, "c": 10.365, "beta": 110.81}, "sites": [["Rb", "4e", 0, 0.3627, 0.25], ["Li", "4e", 0, 0.6886, 0.25], ["Pu", "4a", 0, 0, 0], ["Br", "4e", 0, 0.0973, 0.25], ["Br", "8f", 0.1197, 0.2014, 0.6139], ["Br", "8f", 0.1866, 0.426, 0.9458]], "relaxed_in": "r²SCAN+rVV10", "starting_structure": "a calculated one from the Alexandria database"}, "ground_state": {"method": "r²SCAN+rVV10", "program": "dft", "energy_above_hull_meV_per_atom": 57, "magnetic_order": "ferromagnetic", "kind_of_order_is_decided_in_this_method": false}, "notes_on_the_results": {"notes": ["Electrons, whose edge lies at the zone-boundary point k = (0, 1, 0): 10.4 mₑ at 2° from c, 66 along b and 110 at 2° from the normal to the bc plane, with a harmonic mean of 24.9. Their density-of-states mass, that of one band with both spins which would hold as many carriers as all their valleys do, is 12.1 mₑ. At the edge's own wavevector, the next band of its spin lies 0.03 eV higher. Among the states within 0.1 eV of the edge, that vertical distance falls to zero. The other spin's edge lies about 1.66 eV higher.", "The valence band comes within 0.02 eV of its top at the zone-boundary point k = (0, 1, 0) too.", "Holes, whose edge lies at Γ: 56 mₑ along c, over 20000 normal to the bc plane and over 20000 along b, with a harmonic mean of 170. Their band comes within 0.02 eV of that edge at the zone-boundary point k = (0, 1, 0), where the gap counts as direct. Their density-of-states mass, that of one band with both spins which would hold as many carriers as all their valleys do, is 17.8 mₑ. At the edge's own wavevector, the next band of its spin lies 0.03 eV lower. Among the states within 0.1 eV of the edge, that vertical distance falls to zero. The other spin's edge lies about 1.74 eV lower.", "HSE06 puts a band edge in another valley, so the masses may differ from these.", "The gap of these bands, 1.03 eV, is well under HSE06's, 3.33, so their edges may be other states than the real ones, or have other shapes.", "The remaining notes are on the crystal's structure and ground state.", "The ground state's moments on plutonium are the spins alone, without the orbital moments that spin–orbit coupling brings. The real moments on plutonium, and their order, may be quite different, or they may vanish.", "The magnetic order is undecided, since the lowest states are too close to rank with confidence."], "on_the_method": {"known_error": "We have no test on magnets or on bands as narrow as its electrons' and holes', whose masses depend strongly on the functional, and whose real carriers often hop as small polarons."}}, "run_times": {"this_property": ["r²SCAN+rVV10 single point with band energies, 5 runs (16 atoms, 96 k-points, spin-polarised): from 2.5 min (bands at 33 k-points) to 6.7 min (bands at 320 k-points) on 16 vCPUs (Intel Xeon), summing to 22 min.", "BoltzTraP2, band interpolation and Boltzmann transport (16 atoms, 10 bands, 315 irreducible k-points): 6 s on 4 vCPUs (AMD EPYC).", "Together these used 5.8 vCPU-hours."]}}